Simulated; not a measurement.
{"material": "amorphous Ti₃₃Pb₂₈Nb₂₀Si₁₉ oxide", "family": "optical oxide films and glasses", "design": {"base": "Ti", "second": "Pb", "second_percent": 28, "third": "Si", "third_percent": 19, "fourth": "Nb", "fourth_percent": 20}, "nominal_atomic_percent": {"Nb": 7.09, "O": 64.54, "Pb": 9.93, "Si": 6.74, "Ti": 11.7}, "method": "The learned potential PET-MAD-S 1.6 cooled 6 melts of about 100 atoms (starting temperature 3500 to 4100 K) at 77 to 90 K/ps, with its pressure corrected to DFT's, to 45% of their starting temperature, and then to 300 K in a few ps. r²SCAN+rVV10 then relaxed each glass's atoms and volume at 0 K. Springs kept the hot anions from pairing. So fast a quench leaves more disorder than a real glass has, and the composition may really crystallise or unmix. VASP then calculated the cells in r²SCAN+rVV10 at one k-point, without spin. A cell counts as relaxed if no force is over 0.15 eV/Å. A learned potential proposes how the ions follow a strain or a field, and directions in which it slides are pinned. That can leave one cell's modulus a fifth too high. The moduli are Voigt's averages, an upper bound. Neighbours are counted within 1.32 times the cation's usual distance to its three nearest anions, and their means are over the cations. The mean bond length averages each kind of bond's median. The formation energy is from the elements' crystals and molecules, whose runs had their own cutoff and k-meshes, with no correction. The electrons' responses are plain r²SCAN's. The spectrum is of independent electrons on a finer mesh, with the empty bands raised by HSE06's shift. Tauc's line is fitted where α is 30,000 to 200,000 per cm, and no gap is given where it ends well below the cells' lowest transitions. The index is at 633 nm, from ε∞ in a finite field, with that spectrum's dispersion.", "check_against_measurements": {"summary": "Against measurements on dense films and bulk glasses of oxides and oxynitrides, this method's mean error, and its root-mean-square error in a change, were: density 1% low and 5% (45 cases); Young's modulus 18% low and 21% (29 cases); index 1% high and 3% (34 cases); dielectric constant κ 3% low and 37% (76 cases); Tauc gap 13% low and 23% (31 cases, and 1 with no value). Over amorphous materials of all sorts, they were 1% high and 2% for 50 bond lengths, and 1% high and 13% for 53 coordination numbers. No formation energy or thermal conductivity was compared.", "properties": {"density": {"bar": "met", "least_change_taken_as_resolved": "12%"}, "Young's modulus": {"bar": "missed, with an error in a change of 21% (23% among films), against a bar of 11% and 64% for predicting no change", "least_change_taken_as_resolved": "26%"}, "refractive index": {"bar": "missed, with an error in a change of 4.1% among films, against a bar of 3.5% and 19% for predicting no change", "least_change_taken_as_resolved": "7%"}, "dielectric constant κ": {"bar": "missed, with an error in a change of 37% (45% among films), against a bar of 15% and 90% for predicting no change", "least_change_taken_as_resolved": "57%"}, "Tauc gap": {"bar": "missed, with an error in a change of 23%, against a bar of 9% and 39% for predicting no change", "least_change_taken_as_resolved": "26%"}, "mean bond length": {"bar": "missed, with an error in a change of 2.7% among films, against a bar of 2% and 22% for predicting no change", "least_change_taken_as_resolved": "4%"}, "mean coordination number": {"bar": "missed, with an error in a change of 13% (15% among films), against a bar of 10% and 69% for predicting no change", "least_change_taken_as_resolved": "17%"}}}, "density_g_per_cm3": {"mean": 5.023, "standard_error": 0.108, "cells": 6}, "youngs_modulus_gpa": {"mean": 55.626, "standard_error": 2.901, "cells": 6}, "refractive_index": {"mean": 2.14, "standard_error": 0.016, "cells": 4}, "static_dielectric_constant": {"mean": 19.886, "standard_error": 1.418, "cells": 4}, "tauc_gap_ev": {"mean": 3.909, "standard_error": 0.098, "cells": 4}, "mean_coordination": {"mean": 5.164, "standard_error": 0.042, "cells": 6}, "mean_bond_length_angstrom": {"mean": 2.063, "standard_error": 0.004, "cells": 6}, "formation_energy_ev_per_atom": {"mean": -2.733, "standard_error": 0.006, "cells": 6}, "reuss_lower_bound_on_youngs_modulus_gpa": 45.097, "neighbours": {"Nb": {"O": {"number": 5.714, "median_distance_angstrom": 1.961}}, "O": {"Nb": {"number": 0.62, "median_distance_angstrom": 1.961}, "Pb": {"number": 0.855, "median_distance_angstrom": 2.528}, "Si": {"number": 0.426, "median_distance_angstrom": 1.628}, "Ti": {"number": 0.941, "median_distance_angstrom": 1.904}}, "Pb": {"O": {"number": 5.517, "median_distance_angstrom": 2.528}}, "Si": {"O": {"number": 4.024, "median_distance_angstrom": 1.628}}, "Ti": {"O": {"number": 5.2, "median_distance_angstrom": 1.904}}}, "spectrum": {"note": "Near and below the gap it includes the defect states that so fast a quench leaves.", "photon_energy_ev": [2.9, 3.4, 3.9, 4.4, 4.9, 5.4, 5.9, 6.4, 6.9], "epsilon_2": [0.0, 0.0, 0.015, 0.546, 1.891, 3.92, 4.883, 5.462, 5.345]}, "notes_on_the_results": {"remarks": ["HSE06's highest filled and lowest empty levels at Γ, which may be a defect's, lie 3.96, 4.11, 3.71, 3.82 eV apart in the cells. It puts the six levels on each side of the gap 0.99 eV further apart, on average, than r²SCAN does.", "Tauc's line is fitted to the cells' mean r²SCAN spectrum of independent electrons, raised by that much, where α is 30,000 to 200,000 cm⁻¹. α first reaches 10,000 cm⁻¹ at 4.10 eV and 100,000 cm⁻¹ at 4.70 eV.", "The cells' own indices are 2.169, 2.165, 2.117, 2.110, and those cells' mean density is 5.132 g/cm³."]}, "run_times": ["melt and quench on the learned potential PET-MAD-S 1.6 (with VASP's single points, to correct its pressure), 6 runs (98 to 102 atoms): 4,788 to 9,299 s each on 4 vCPUs (AMD EPYC).", "r²SCAN+rVV10 relaxation in VASP, 6 runs (98 to 102 atoms): 460 to 4,629 s each on 16 vCPUs (AMD EPYC, Intel Xeon).", "r²SCAN response to a field in VASP, 4 runs (98 to 102 atoms): 2,297 to 3,839 s each on 16 vCPUs (AMD EPYC).", "r²SCAN response to a field in VASP (again, by damped steps, as the Born charges had missed their sum rule), 4 runs (98 to 102 atoms): 2,121 to 5,799 s each on 16 vCPUs (AMD EPYC, Intel Xeon).", "r²SCAN+rVV10 force constants in VASP, 4 runs (98 to 102 atoms): 626 to 1,550 s each on 16 vCPUs (AMD EPYC, Intel Xeon).", "r²SCAN+rVV10 elastic constants in VASP, 6 runs (98 to 102 atoms): 904 to 3,006 s each on 16 vCPUs (AMD EPYC, Intel Xeon).", "HSE06 levels in VASP, 4 runs (98 to 102 atoms): 285 to 459 s each on 16 vCPUs (AMD EPYC, Intel Xeon).", "r²SCAN optical spectrum in VASP, 4 runs (98 to 102 atoms): 677 to 1,287 s each on 16 vCPUs (AMD EPYC, Intel Xeon)."]}